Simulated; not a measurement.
{"formula": "ScCoSn", "space_group": "P-62m", "property": "plasma frequency and Fermi velocity", "method": {"name": "r²SCAN", "program": "The DFT code and BoltzTraP2 26.3.1", "known_error": "In our tests on 28 metals, its plasma frequencies missed the measured ones by 13% in the median and were mostly too high, most of all in the magnets Fe and FeSn, at 1.7 and 2.6 times the measured."}, "notes": ["BoltzTraP2 interpolated the bands from 300 irreducible k-points. The sums over the Fermi surface are at 300 K, without spin–orbit coupling, averaged over magnetic domains. The plasma frequency is Drude's, unscreened. All electrons are taken to have one mean free path λ, which isn't calculated. Correlations that make electrons heavier are left out.", "These are the figures of the magnetic order that is given, and can change much with that order.", "The remaining notes are on the crystal's structure and ground state.", "r²SCAN puts the magnetic metals Cr, Fe and Co too low in energy beside many of their compounds, so one that has been made can seem unstable, most of all where that element is among its competing phases.", "r²SCAN can give a metal moments that are too large, or that the real one lacks, and can choose the wrong order."], "caution": "The crystal's structure or ground state is in some doubt; see the notes after the results.", "structure": {"cell": {"a": 7.352, "c": 3.363}, "sites": [["Sc", "3f", 0.3914, 0, 0], ["Co", "1a", 0, 0, 0], ["Co", "2d", "1/3", "2/3", 0.5], ["Sn", "3g", 0.724, 0, 0.5]], "relaxed_in": "r²SCAN", "starting_structure": "a calculated one from the Alexandria database"}, "values": {"plasma_frequency_eV": 1.85, "rms_fermi_velocity_1e5_m_per_s": 2.49, "resistivity_times_mean_free_path_1e-16_ohm_m2": 39.9, "lowest_plasma_frequency_eV": 1.33, "highest_plasma_frequency_eV": 2.61, "resistivity_times_mean_free_path_along_best_axis_1e-16_ohm_m2": 22.0, "resistivity_times_mean_free_path_along_worst_axis_1e-16_ohm_m2": 67.2}, "ground_state": {"method": "r²SCAN", "program": "dft", "energy_above_hull_meV_per_atom": 41, "magnetic_order": "antiferromagnetic"}, "notes_on_the_results": {"notes": ["The plasma frequency is 1.33 eV in the ab plane and 2.61 along c, with a root mean square of 1.85. On their own k-mesh, these sums have 0.37 states per eV and atom at the Fermi level.", "The resistivity times λ is 67.2 × 10⁻¹⁶ Ω m² in the ab plane and 22.0 along c, with a harmonic mean of 39.9.", "The remaining notes are on the crystal's structure and ground state.", "Another structure of this formula, one from the Materials Project in space group Pnma, lies 18 meV per atom below the crystal.", "In its magnetic order, a distortion shifts atoms by up to 0.03 Å, which is averaged out in the structure that is given."]}, "run_times": {"this_property": ["r²SCAN single point with band energies, 5 runs (18 atoms, 360 k-points, spin-polarised): from 51 s (bands at 54 k-points) to 3.7 min (bands at 320 k-points) on 16 vCPUs (AMD EPYC), summing to 11 min.", "BoltzTraP2, band interpolation and Boltzmann transport, 3 runs (18 atoms, 18 bands): from 4 s (54 irreducible k-points) to 5 s (300 irreducible k-points) on 4 vCPUs (AMD EPYC), summing to 13 s.", "Together these used 3.0 vCPU-hours."]}}